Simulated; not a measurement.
{"guest": "Mo", "face": "C54-TiSi₂(131)", "about": "Mo in place of Ti, from the face inwards. That bears on whether it gathers at the face of a growing film of TiSi2, or is buried in it. The face was cut from the crystal with a = 4.81, b = 8.27, c = 8.54 Å, with Si and Ti outermost.", "method": "Plane-wave PAW DFT in VASP 6.6.1, with its usual datasets at 450 eV. rev-vdW-DF2 made the structures, from the proposals of the learned potential PET-MAD. RPBE, BEEF-vdW and r²SCAN+rVV10 are single points on those, with all lengths scaled to each one's own lattice. The face is an ideal one, in a small cell with no other defect, and energies are electronic unless they say otherwise. The slab is Ti20Si40, 9.8 Å thick with its lowest 18 atoms held, in a cell of 0.74 nm² by 23.3 Å. Its k-mesh is 3×2 shifted for structures and 4×4 shifted for energies, which are extrapolated from a Gaussian smearing of 0.2 eV, and have a dipole correction. The slab's runs have no spin, and each state was tested for a magnet from one start in rev-vdW-DF2. Against rev-vdW-DF2's, lengths are +0.7% in RPBE, -0.1% in BEEF-vdW, -0.4% in r²SCAN+rVV10. The guest is counted from solid Mo, and the atom that it replaces from solid Ti, which needn't be in equilibrium with this compound.", "search": "One Ti atom was replaced in each of 4 of its planes. At each site, PET-MAD relaxed 32 starts up to 1.5 Å off the site, and DFT the lowest one or two that stayed within 2.4 Å of it and left the other atoms on theirs. Any structure in which whole planes of the film had slid was set aside, even if lower, since these values are for the unfaulted film. The guest may be lower between the atoms, on top of the face, or where a neighbour has filled the site, none of which is sought here, and nor is any barrier.", "known_errors": ["Our check against measurements, mostly quoted ones, had only lone atoms in pure metals, with no halogen and only two on a lattice site. It added the interstitials' zero-point energies. For the deepest H's energy against the enthalpy of solution in the bulk, in 14 cases (H), rev-vdW-DF2 was off by a mean 0.11 eV (24% of their mean size), and by 21% in the changes between them, which met our mark. The first figure is 42% in RPBE, 52% in BEEF-vdW and 23% in r²SCAN+rVV10. For the face's state against the deepest, beside the enthalpy of segregation, in 15 cases (C, S, Si and H), rev-vdW-DF2 was off by a mean 0.29 eV (23% of their mean size), and by 56% in the changes between them, which missed our mark. The first figure is 25% in RPBE, 25% in BEEF-vdW and 30% in r²SCAN+rVV10. Those on a lattice site were off by 0.70 eV (50%) and 0.75 eV (79%), against measurements that we had marked beforehand as weak.", "In random samples, the differences between a case's states and tops moved by a mean 0.01 eV (1% of their mean size) and at most 0.10 eV, in 174 cases, with two more k-points each way in rev-vdW-DF2. Lone atoms' formation energies then moved by a mean 0.01 eV (1% of their mean size) and at most 0.14 eV, in 171 cases. The Bader charges' grid wasn't tested.", "Our DFT code, a second code with its own datasets, differed on the energies between states and tops by a mean 0.02 eV (1% of their mean size) and at most 0.14 eV, in 122 cases, and in r²SCAN+rVV10 by a mean 0.02 eV (1% of their mean size) and at most 0.15 eV, in 122 cases. It didn't repeat the formation energies.", "On lattice sites, a larger slab moved those differences in rev-vdW-DF2 by a mean 0.11 eV (13% of their mean size) and at most 0.53 eV, in 18 cases, and the formation energies by a mean 0.09 eV (5% of their mean size) and at most 0.59 eV, in 20 cases.", "Between the atoms, a larger slab moved those differences in rev-vdW-DF2 by a mean 0.08 eV (4% of their mean size) and at most 0.37 eV, in 9 cases, and the formation energies by a mean 0.05 eV (4% of their mean size) and at most 0.20 eV, in 9 cases.", "With three times the starts, on the same potential, 1 of 119 states and 1 of 15 tops were new or over 0.05 eV lower."], "sites": [{"site_under_the_outermost_atoms_Å": 0.0, "the_guest_lies": "in the site", "formation_energy_eV": {"rev-vdW-DF2": 0.67, "RPBE": 0.54, "BEEF-vdW": 0.6, "r²SCAN+rVV10": 0.69, "range": "0.15 eV, 24% of their mean size", "signs": "agree"}, "energy_over_that_at_4.6_Å_eV": {"rev-vdW-DF2": 0.44, "RPBE": 0.41, "BEEF-vdW": 0.47, "r²SCAN+rVV10": 0.51, "range": "0.10 eV, 22% of their mean size", "signs": "agree"}, "in_rev-vdW-DF2": {"move_off_the_site_Å": 0.25, "height_over_the_clean_face's_outermost_atoms_Å": -0.29, "nearest_neighbours_Å": {"Si": [2.49, 2.5, 2.51, 2.55, 2.59, 2.68, 2.7], "Ti": [2.88]}, "bader_charge_e": 0.09, "largest_move_of_a_film_atom_Å": 0.15, "it_and_its_neighbours_Å": "Mo 0.00 0.00 -0.29; Si -1.45 -2.01 -0.52; Si 1.44 -2.04 -0.52; Si 0.58 2.43 -0.57; Si 1.44 0.67 -2.28; Si -1.40 0.68 -2.37; Si 2.67 0.06 -0.03; Si -2.69 0.04 0.00; Ti 0.03 -1.38 -2.82"}}, {"site_under_the_outermost_atoms_Å": 0.6, "the_guest_lies": "in the site", "formation_energy_eV": {"rev-vdW-DF2": 0.16, "RPBE": 0.05, "BEEF-vdW": 0.08, "r²SCAN+rVV10": 0.12, "range": "0.11 eV, 107% of their mean size", "signs": "agree"}, "energy_over_that_at_4.6_Å_eV": {"rev-vdW-DF2": -0.06, "RPBE": -0.08, "BEEF-vdW": -0.05, "r²SCAN+rVV10": -0.07, "range": "0.03 eV, of values near zero", "signs": "agree"}, "in_rev-vdW-DF2": {"move_off_the_site_Å": 0.12, "height_over_the_clean_face's_outermost_atoms_Å": -0.73, "nearest_neighbours_Å": {"Si": [2.5, 2.5, 2.57, 2.58, 2.61, 2.64, 2.64, 2.69], "Ti": [3.12]}, "bader_charge_e": 0.1, "largest_move_of_a_film_atom_Å": 0.08, "it_and_its_neighbours_Å": "Mo 0.00 0.00 -0.73; Si 0.64 -1.75 -2.40; Si -0.80 -2.25 0.01; Si 1.35 2.05 0.00; Si -1.42 2.05 -0.05; Si 1.42 0.61 -2.84; Si -1.38 0.64 -2.89; Si 2.63 0.01 -0.55; Si -2.68 -0.03 -0.53; Ti 0.00 2.70 -2.30"}}, {"site_under_the_outermost_atoms_Å": 2.8, "the_guest_lies": "in the site", "formation_energy_eV": {"rev-vdW-DF2": 0.29, "RPBE": 0.18, "BEEF-vdW": 0.18, "r²SCAN+rVV10": 0.25, "range": "0.11 eV, 49% of their mean size", "signs": "agree"}, "energy_over_that_at_4.6_Å_eV": {"rev-vdW-DF2": 0.06, "RPBE": 0.05, "BEEF-vdW": 0.05, "r²SCAN+rVV10": 0.07, "range": "0.02 eV, of values near zero", "signs": "agree"}, "in_rev-vdW-DF2": {"move_off_the_site_Å": 0.04, "height_over_the_clean_face's_outermost_atoms_Å": -2.87, "nearest_neighbours_Å": {"Si": [2.55, 2.56, 2.57, 2.57, 2.75, 2.75, 2.76, 2.76, 2.77, 2.77]}, "bader_charge_e": 0.15, "largest_move_of_a_film_atom_Å": 0.06, "it_and_its_neighbours_Å": "Mo 0.00 0.00 -2.87; Si -1.45 2.04 -2.35; Si 0.67 -1.72 -4.64; Si 1.44 2.02 -2.19; Si -0.65 -2.40 -2.20; Si 1.40 0.64 -5.14; Si 2.75 0.01 -2.90; Si 1.41 -0.62 -0.57; Si -2.76 -0.03 -2.83; Si -1.50 -0.59 -0.61; Si -1.39 0.64 -5.18"}}, {"site_under_the_outermost_atoms_Å": 4.6, "the_guest_lies": "in the site", "formation_energy_eV": {"rev-vdW-DF2": 0.23, "RPBE": 0.13, "BEEF-vdW": 0.13, "r²SCAN+rVV10": 0.18, "range": "0.10 eV, 60% of their mean size", "signs": "agree"}, "in_rev-vdW-DF2": {"move_off_the_site_Å": 0.01, "height_over_the_clean_face's_outermost_atoms_Å": -4.59, "nearest_neighbours_Å": {"Si": [2.55, 2.55, 2.56, 2.56, 2.75, 2.75, 2.76, 2.78, 2.8, 2.83]}, "bader_charge_e": 0.14, "largest_move_of_a_film_atom_Å": 0.04, "it_and_its_neighbours_Å": "Mo 0.00 0.00 -4.59; Si 0.69 2.37 -5.21; Si -1.41 -2.05 -5.20; Si 1.42 -2.06 -5.12; Si -0.65 1.69 -2.79; Si -1.43 -0.66 -2.34; Si -2.75 0.01 -4.58; Si 2.76 0.02 -4.61; Si 1.41 0.64 -6.91; Si -1.39 0.66 -6.93; Si 1.42 -0.66 -2.24"}}], "run_times": ["rev-vdW-DF2 single points on a crystal at several volumes in VASP, 3 runs (1 to 6 atoms): 353 to 784 s each on 16 vCPUs (AMD EPYC).", "RPBE single points on a crystal at several volumes in VASP, 3 runs (1 to 6 atoms): 25 to 281 s each on 16 vCPUs (AMD EPYC).", "BEEF-vdW single points on a crystal at several volumes in VASP, 3 runs (1 to 6 atoms): 420 to 917 s each on 16 vCPUs (AMD EPYC).", "r²SCAN+rVV10 single points on a crystal at several volumes in VASP, 3 runs (1 to 6 atoms): 94 to 1,004 s each on 16 vCPUs (AMD EPYC).", "a search with the learned potential PET-MAD, 5 runs (60 atoms): 55 to 70 s each on 16 vCPUs (AMD EPYC).", "rev-vdW-DF2 relaxation of a slab in VASP, with the learned potential PET-MAD choosing the steps, 6 runs (60 atoms): 654 to 1,246 s each on 16 vCPUs (AMD EPYC, Intel Xeon).", "rev-vdW-DF2 single point on a slab in VASP, with Bader's charges by critic2, 5 runs (60 atoms): 597 to 3,579 s each on 16 vCPUs (AMD EPYC, Intel Xeon).", "RPBE, BEEF-vdW and r²SCAN+rVV10 single points on a slab in VASP, 5 runs (60 atoms): 2,307 to 5,274 s each on 16 vCPUs (AMD EPYC, Intel Xeon).", "rev-vdW-DF2 test for spin in VASP, 5 runs (60 atoms): 1,156 to 2,138 s each on 16 vCPUs (AMD EPYC, Intel Xeon)."]}